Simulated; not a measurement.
{"film": "CoSi2", "face": "CoSi₂(110)", "precursor": "Co(CO)3(NO)", "co_reactants": ["SiH4"], "about": "A calculated cycle of thermal atomic layer deposition (ALD), in growth on one face of the film itself, so it says nothing of nucleation on another material. Its values are calculated, and use a measurement only where they say so. The precursor and the process may never have been tried, and volatility wasn't calculated. * marks an adsorbed species, (g) a gas and (s) a solid. Formulas show which atoms are joined, and no multiple bonds.", "caveat": "In rev-vdW-DF2's tests of this slab with Cl, CO and an adatom, a finer k-mesh than the energies' moved an energy of adsorption by up to 0.03 eV (1.8%), a wider cell (where the site was the same) by 0.02 eV (1.3%), and more held layers by 0.03 eV (1.8%), where the percentages are of those energies' mean size.", "series": ["Thermal ALD on CoSi₂(110) with SiH4, in which the metal's precursor changes", "Thermal ALD on CoSi₂(110) from Co(CO)3(NO), in which the co-reactant changes", "Thermal ALD from Co(CO)3(NO) and SiH4, in which the film or its face changes"], "conditions": "Co(CO)3(NO) at 10 Pa for 2 s, then SiH4 at 100 Pa for 10 s, each followed by 5 s in vacuum.", "method": {"slab": "The slab was cut from the crystal at rev-vdW-DF2's lattice (a = 5.349 Å), and is 7.6 Å thick, with its lowest 60% of atoms held and Co and Si outermost. In rev-vdW-DF2 its surface energy is 16% above that of the lowest face that was tried, (111), at chemical potentials midway between those of the film's equilibria with its two neighbouring solids.", "dft": "Plane-wave PAW DFT in our DFT code. Each adsorbed fragment and each step was calculated alone on a slab about 11 to 14 Å wide. Learned potentials proposed poses and paths, and rev-vdW-DF2 gave the structures and the adsorbates' harmonic vibrations. r²SCAN+rVV10, optB88-vdW and RPBE are single points on those. optB88-vdW is close kin to rev-vdW-DF2, so their agreement shows little. RPBE has no dispersion, and can leave a molecule unbound on those structures, which acts as a false barrier to its landing, so its kinetics means little for bulky precursors.", "network": "The steps were listed by rule: the loss of each ligand, the scissions of small fragments, chosen transfers of H and of ligands, and the ways to volatile products. A step outside that list may be faster. A metal complex or silane that any of our cycles doses is taken only in the pose in which it lands, even where a step makes it on the face. Some have a form that is lower by 0.2 to about 2 eV, so such a step can be far too slow. No step here joins C* to C2*, which can matter. ", "rates": "Harmonic transition-state theory, on the adsorbates' own modes less a saddle's lowest, with those under 50 cm⁻¹ raised to that, and ideal gases with their full entropy. There's no tunnelling, and equivalent paths count once. Diffusion and a molecule's landing in its adsorbed state are assumed to have no barrier. An atom joins or leaves a solid, with no barrier, as a bare adatom. On a flat face a lone one usually lies well above the solid, so the last ligand may leave more easily at a real step or island. A metal atom can also do so with one of the face's O, as at a kink, and in a further run with one halogen. Either can give etching, which may or may not be real. Where DFT's layers of a compound film's own elements, or of Al or Zn, gather into islands, atoms also pass straight between those and the solids, which can speed etching as well as growth, though a step's values are a lone adatom's. Other atoms first have to leave theirs.", "simulation": "Our own mean-field rate equations, with 15 sites a nm² and nothing fitted to measurements, ran from the clean face for up to 100 cycles. Residues can go on building up for thousands, so even a growth that isn't marked as still changing may later fall, or stop. By-products never return, one with a metal, Si or B but no C or H leaves no faster than its vapour pressure in that functional allows (where it isn't also a reactant, and the calculated solids and 100 Pa of O2 can make it up; RPBE's is often many powers of ten above the others', and can give false etching), and the face keeps its structure. In a cycle, residues stay on top and block the face, and a solid that their chemical potentials favour is only noted. The precursor was also run by itself, on the steps that all its cycles on this face share, and once more with its metal's carbides, nitrides, oxides and phosphides free to grow and one atomic layer of the film within reach. Any carbon of its own can also become graphite, with no barrier, in a third such run, and in no other. In those three its own O, and its N except on a nitride, are crowded as its other fragments are. No other solid has a surface of its own, so the model can miss the growth of an oxide that ends a real window. The cycles ended sooner only where they repeated exactly, or were very slow to integrate. Any others are marked as still changing if their deposit varied by over 5% plus 0.005 atoms a nm² in the last 30, unless they swing. A swing's mean can depend on the time steps. The metal and each calculated compound of the film's two elements can grow, with no barrier to nucleation or to mixing, though a bare metal atom reaches a compound only through its pure solid, and one atomic layer of the earlier film can react in each cycle, or in the whole of a reactant's run by itself. Many windows rest on that depth. Si or B that nothing takes up stays adsorbed, so its dose limits itself by assumption. Bare foreign adatoms that are under 1e-20 a site name no solid, unless the face also holds islands of them, or bare carbon chains.", "crowding": "A fragment's binding weakens as in DFT's layers of it, or of one with the same two or more atoms other than H, and steeply beyond the densest, which a small cell can make too sharp for a large ligand. Any other, and NH3, is raised by the layer's spreading pressure times its van der Waals footprint, and if it's volatile by at most its binding. Any attraction in DFT's layers is left out, unless single atoms gather into islands. A gas with a calculated vapour pressure counts as volatile above 1e-4 Pa, a sharp switch that can itself start or stop the growth. Only this cycle's own layers lend their curves, so another cycle on this face may crowd the same fragment differently. A molecule that may lie on top of the layer takes almost no room, so one that evaporates slowly can pile up past a layer. A metal complex's saddle is raised as its reactants are, and any other by the mean of its two sides. There are no hydrogen bonds between unlike species, so NH3 and H2O are hindered too much. In 5678 of our rev-vdW-DF2 calculations of a fragment or a saddle in a layer of another, made after this rule was chosen, the mean rise was 0.52 eV, and 0.80 eV by this rule, whose mean error was 0.50 eV (77% of the rises' mean size). 40% of those layers were of O, CO, Cl or F, and 75% on pure metals. A full layer can jam, since a step's products need their whole size in it, which can give a false lack of growth. Growth can be very sensitive to those sizes: making one residue 7% smaller cut one cycle's a hundredfold, and giving fragments that differ only in H their own sizes, in place of one, moved some onsets by over 200 K, in several functionals alike. The model also assumes that H crowds only H, that bare metal atoms crowd only each other, that a co-reactant's own O, N, halogen, Si, B, Al or Zn species crowd only each other (but for O beside a halide or oxide precursor), and that all the rest crowd each other. In DFT's layers those groups do crowd each other. The assumption stands in for a real layer's defects and for reactions on top of it, so the groups' amounts can add up to more than a real face holds. One further run has a single group."}, "checks_against_measurements": ["This model missed our pass mark against published processes (70% of each outcome right, and temperatures within 50 K, better than guessing their median and 75% in order). So did an earlier version, whose cases guided its changes. It ran at its own doses, on flat faces, and is fitted to no case, but wasn't built blind to any. Growth counted, self-limited or not, at any temperature that the paper tried, unless one foreign solid stayed favoured. The figures are rev-vdW-DF2's. Its new cases are too few for a pass. Of 6 processes that grew the metal, it grew it in 3, but all of those are just old cases with one more dose. In 6 that grew an oxide or a nitride, it grew no metal, but nothing else either. For 7 precursors, its temperatures of decomposition were a mean 219 K from the published ones (42% of the absolute temperature; +162 K with its sign), or 120 K (23%; +40 K) if their carbon can become graphite, against 85 K for guessing their median. Many of the published ones are only upper bounds, and one is disputed. On the old cases, which are no test of the changes, it grew the metal in 19 of the 24 that did (RPBE in 4, and rev-vdW-DF2 in 2 if every adsorbate crowds every other), and wrongly in 3 of the 11 that didn't. It was off by 78 K (16%; +58 K) in 18 lowest reported temperatures of growth, against 47 K for guessing, and by 267 K (50%; +255 K) in 8 of decomposition, or 126 K (24%; +37 K) with graphite, against 86 K. Temperatures outside 50 to 650 °C count as those ends, and without graphite 9 of the 15 precursors didn't decompose below 650 °C. Most of the processes that grew the metal burn the ligands of Ru, Rh or Ir, and none confirms the model's growth from a chloride, or of a silicide or an aluminide.", "The model also missed our pass mark on published processes for Co, Cu, Ni, Pt, W and four nitrides, with no silicide or aluminide among them. They were listed beforehand, but the model was then changed after runs on closely related cycles, and a few weren't calculated. In rev-vdW-DF2 it grew the metal in 13 of 15 that did (7 if every adsorbate crowds every other, and 4 in RPBE), though two of those were only a Cu precursor's own decomposition. The count stayed at 13 until more of nitrogen's steps were added, which made it 14, but that came after these results had been seen, so the gain is no test. It grew the metal in just 2 of 12 more that had been set aside as poorer tests. It grew a conducting nitride in 2 of 10 that did, and only from 450 °C. Of 28 that gave an oxide, another nitride or nothing, it wrongly grew the conductor in 11 (4 with that crowding), and nothing in 14. With O₂ or O₃ as the only co-reactant, all 12 processes of Co, Cu, Ni and W really gave oxides, but it gave the metal in 7. It was off by a mean 122 K (23% of the absolute temperature; +89 K with its sign) in 11 lowest reported temperatures of growth, most of all on the nitrides, against 79 K for guessing their median. In 11 temperatures of decomposition, many only bounds and none on Cu or Ni, it was off by 264 K (51%; +264 K), or 135 K (26%; +84 K) with graphite, against 66 K. Those figures count as 650 °C the 2 that didn't grow below that, and the 7 that didn't decompose (1 with graphite).", "Against the tabulated enthalpies of 26 whole reactions of 12 precursors (halides, carbonyls and RuO₄), for each molecule of precursor, the mean absolute error was 1.57 eV (47% of the mean size) in rev-vdW-DF2, 1.59 (47%) in r²SCAN+rVV10, 1.94 (57%) in optB88-vdW and 1.76 (52%) in RPBE. Every one was too far uphill in every method, so the methods' spread doesn't show this error. VASP repeated three of them in all but RPBE, and was a further 0.05 to 0.36 eV uphill (2% to 13% of the error). In rev-vdW-DF2, 93 differences between them of over 0.3 eV (5.1 on average) were 15% off, and 95% had the right sign. So rev-vdW-DF2 missed our pass mark (0.5 eV and 15%). For 3 that burn two precursors' ligands, the mean absolute error was 5.53 eV (8.9% of the mean size) in rev-vdW-DF2, 4.46 (7.1%) in r²SCAN+rVV10, 5.67 (9.1%) in optB88-vdW and 4.88 (7.8%) in RPBE. So rev-vdW-DF2 missed our pass mark (the same).", "Against 15 barriers of small molecules on Ru, Rh, Ir and NiAl, derived from measurements (three are those of functionals that match molecular beams, one of them RPBE), the mean absolute error was 0.41 eV (46% of the mean size) in rev-vdW-DF2, 0.50 (55%) in r²SCAN+rVV10, 0.35 (39%) in optB88-vdW and 0.16 (18%) in RPBE. On average rev-vdW-DF2 put the 7 from the gas 0.56 eV (77%) too low, the 5 splittings on the surface 0.29 eV (31%) too low and the 3 recombinations 0.28 eV (22%) too high. In rev-vdW-DF2, 29 differences between them of over 0.2 eV (0.87 on average) were 58% off, and 86% had the right sign. So rev-vdW-DF2 missed our pass mark (0.2 eV and 25%, with differences under 50% off and 85% right in sign). RPBE met it. Trends between faces are barely tested. No measured case had a halogen, a precursor or a large ligand, or was on Mo or a silicide.", "Against 9 binding energies of H, O and small molecules on Ru, Rh and Ir, derived from measurements, the mean absolute error was 0.33 eV (29% of the mean size) in rev-vdW-DF2, 0.49 (43%) in r²SCAN+rVV10, 0.33 (29%) in optB88-vdW and 0.29 (25%) in RPBE. In rev-vdW-DF2, all of them were too strong. RPBE's error is mostly that of NH₃ and two alkanes, which it binds too weakly or not at all. In rev-vdW-DF2, 7 differences between them of over 0.2 eV (0.61 on average) were 25% off, and 100% had the right sign. So rev-vdW-DF2 missed our pass mark (0.2 eV and 25%, with differences under 50% off and 85% right in sign). Trends between faces are barely tested. No measured case had a halogen, a precursor or a large ligand, or was on Mo or a compound."], "this_network": {"fragments": 52, "steps": {"with a saddle": 74, "with no saddle on their lowest proposed path": 1, "dropped, since a fragment of theirs falls apart by itself": 1}, "layers": 20}, "how_steps_are_given": "Each functional's list is the reaction energy and the barrier (electronic, in eV), and log10 of the rate constant per second at 200, 300 and 400 °C. All are for the bare face, and count from reactants that lie apart, so crowding changes them. A rate is the constant times each reactant's coverage, and a landing's is for one site at its dose's pressure. The bonds and the prefactor are rev-vdW-DF2's, and the prefactor goes with the electronic barrier at 300 °C. The lists of fastest steps rank only scissions, chosen transfers and desorption, and not additions or most other reverse steps, which may be faster.", "cycle": {"simulation": "rev-vdW-DF2's at 400 °C", "outcome": "no growth of CoSi2, with solid Si3N4 favoured", "route": "A closed route for one unit of film, which doesn't run at any useful rate. It's pieced together from the commonest steps in any of that simulation's cycles, with a preference for taking up a co-reactant and for ordinary by-products.", "net": {"reaction": "Co(CO)3(NO)(g) + 2 SiH4(g) → CoSi2(s) + 3 CO(g) + 4 H2(g) + NO(g)", "electronic energy, and free energy at 200, 300 and 400 °C with each gas at 1 bar, in eV": {"rev-vdW-DF2": [2.07, -1.14, -1.75, -2.35], "r²SCAN+rVV10": [1.99, -1.22, -1.82, -2.43], "optB88-vdW": [2.29, -0.93, -1.53, -2.13], "RPBE": [2.27, -0.95, -1.55, -2.15]}, "agreement": "The functionals agree on the sign at 300 °C, where they differ by up to 0.29 eV, or 17% of its mean size.", "by_other_methods": {"about": "Enthalpy at 298 K, partly from measurement. The gases and the solid's free atoms are in each method, in Gaussians, with rev-vdW-DF2's vibrations. The atoms condense by their elements' measured enthalpies of sublimation (CRC Handbook, 2000), and a compound forms from its elements in rev-vdW-DF2. It has no spin–orbit coupling, whose lowering of a heavy atom would put deposition further downhill. No rate or simulation uses it. Against the tabulated enthalpies of 12 reductions of gaseous halides and oxides by H₂, the mean absolute error was 0.46 eV (20% of the mean size) in ωB97M-V, 0.55 (23%) in ωB97M(2) and 0.35 (15%) in CCSD(T). So ωB97M-V missed our pass mark (0.5 eV and 15%). On the 26 reactions by which the slabs' methods were checked, the mean absolute error was 0.72 eV (21% of the mean size) in ωB97M-V, 0.85 (25%) in ωB97M(2) and 0.32 (9.4%) in CCSD(T). On the 3 that burn ligands, the mean absolute error was 1.68 eV (2.7% of the mean size) in ωB97M-V, 1.68 (2.7%) in ωB97M(2) and 0.32 (2.1%) in CCSD(T) (on the 1 that gave a value). No scored case had Rh or Ir. The double hybrid ωB97M(2) can break down on Ni and Co complexes: it gives 4.0 eV for Ni(CO)4 → Ni + 4 CO, over twice CCSD(T)'s 1.9. No scored case had Co.", "enthalpy_at_25_°C_eV": {"ωB97M-V": -1.21, "ωB97M(2)": 2.5}}}, "doses": [{"dose": "Co(CO)3(NO)", "sum": "Co(CO)3(NO)(g) + 2 Si* → CoSi2(s) + 3 CO(g) + NO(g)", "steps": [{"step": "Co(CO)3(NO)(g) → Co(CO)3(NO)*", "rev-vdW-DF2": [-2.38, 0.0, 3.8, 3.7, 3.7], "r²SCAN+rVV10": [-2.78, 0.0, 3.8, 3.7, 3.7], "optB88-vdW": [-2.38, 0.0, 3.8, 3.7, 3.7], "RPBE": [-0.88, 0.0, 3.8, 3.7, 3.7]}, {"step": "Co(CO)3(NO)* → Co(CO)3* + NO*", "rev-vdW-DF2": [-0.41, 0.0, 12.5, 12.5, 12.5], "r²SCAN+rVV10": [-0.42, 0.04, 12.1, 12.1, 12.2], "optB88-vdW": [-0.39, 0.0, 12.7, 12.6, 12.6], "RPBE": [-0.86, 0.0, 13.0, 13.1, 13.0], "bonds_at_the_saddle": "Co–O 2.60 Å", "log10_prefactor": 12.5}, {"step": "Co(CO)3* → Co(CO)2* + CO*", "rev-vdW-DF2": [-0.3, 0.31, 9.8, 10.4, 10.8], "r²SCAN+rVV10": [-0.3, 0.44, 8.4, 9.2, 9.7], "optB88-vdW": [-0.36, 0.28, 10.1, 10.6, 10.9], "RPBE": [-0.39, 0.3, 9.9, 10.4, 10.8], "bonds_at_the_saddle": "Co–C 2.16 Å", "log10_prefactor": 13.1}, {"step": "Co(CO)2* → Co(CO)* + CO*", "note": "Its lowest proposed path had no saddle. Any further barrier is the height of a pose on that path over the lowest one.", "rev-vdW-DF2": [-1.37, 0.12, 12.2, 12.5, 12.7], "r²SCAN+rVV10": [-1.51, 0.19, 11.4, 11.8, 12.1], "optB88-vdW": [-1.23, 0.22, 11.1, 11.6, 11.9], "RPBE": [-1.32, 0.22, 11.1, 11.6, 12.0], "log10_prefactor": 13.5}, {"step": "Co(CO)* → Co* + CO*", "rev-vdW-DF2": [-0.18, 6.8, 7.8, 8.5], "r²SCAN+rVV10": [-0.1, 0.66, 5.8, 7.0, 7.8], "optB88-vdW": [-0.23, 0.59, 6.5, 7.6, 8.3], "RPBE": [-0.23, 0.62, 6.2, 7.3, 8.1], "bonds_at_the_saddle": "Co–C 2.11 Å", "log10_prefactor": 12.7}, {"step": "CO* → CO(g)", "times": "3", "rev-vdW-DF2": [1.72, 1.72, -1.8, 1.2, 3.3], "r²SCAN+rVV10": [1.85, 1.85, -3.2, 0.1, 2.4], "optB88-vdW": [1.71, 1.71, -1.7, 1.3, 3.4], "RPBE": [1.39, 1.39, 1.7, 4.1, 5.8], "log10_prefactor": 16.3}, {"step": "NO* → NO(g)", "rev-vdW-DF2": [2.17, 2.17, -6.2, -2.4, 0.3], "r²SCAN+rVV10": [2.12, 2.12, -5.7, -2.0, 0.6], "optB88-vdW": [2.15, 2.15, -6.0, -2.2, 0.4], "RPBE": [1.78, 1.78, -2.1, 1.0, 3.2], "log10_prefactor": 16.7}, {"step": "Co* → Co(s)", "reaction_energy_eV": {"rev-vdW-DF2": 1.18, "r²SCAN+rVV10": 1.08, "optB88-vdW": 1.07, "RPBE": 1.26}}, {"step": "1/2 Co(s) + Si* → 1/2 CoSi2(s)", "times": "2", "reaction_energy_eV": {"rev-vdW-DF2": -0.68, "r²SCAN+rVV10": -0.55, "optB88-vdW": -0.61}}]}, {"dose": "SiH4", "sum": "2 SiH4(g) → 4 H2(g) + 2 Si*", "steps": [{"step": "SiH4(g) → SiH3* + H*", "times": "2", "note": "No minimum was found for SiH4*, whose pieces stand for it.", "rev-vdW-DF2": [-1.28, 0.0, 5.2, 5.1, 5.1], "r²SCAN+rVV10": [-1.64, 0.0, 5.2, 5.1, 5.1], "optB88-vdW": [-1.17, 0.0, 5.2, 5.1, 5.1], "RPBE": [-0.72, 0.0, 5.2, 5.1, 5.1]}, {"step": "SiH3* → SiH2* + H*", "times": "2", "rev-vdW-DF2": [0.03, 0.17, 11.9, 12.2, 12.4], "r²SCAN+rVV10": [-0.13, 0.16, 12.1, 12.3, 12.5], "optB88-vdW": [0.15, 0.2, 11.6, 11.9, 12.2], "RPBE": [0.06, 0.19, 11.7, 12.0, 12.3], "bonds_at_the_saddle": "Si–H 2.33 Å", "log10_prefactor": 13.7}, {"step": "SiH2* → SiH* + H*", "times": "2", "rev-vdW-DF2": [-0.36, 0.02, 12.9, 12.9, 12.9], "r²SCAN+rVV10": [-0.53, 0.0, 13.0, 13.1, 13.1], "optB88-vdW": [-0.28, 0.09, 12.2, 12.3, 12.4], "RPBE": [-0.4, 0.0, 13.0, 13.1, 13.1], "bonds_at_the_saddle": "Si–H 2.02 Å", "log10_prefactor": 13.1}, {"step": "SiH* → Si* + H*", "times": "2", "rev-vdW-DF2": [0.36, 0.63, 7.0, 8.1, 8.9], "r²SCAN+rVV10": [0.41, 0.77, 5.5, 6.9, 7.9], "optB88-vdW": [0.27, 7.8, 8.8, 9.5], "RPBE": [0.41, 0.68, 6.4, 7.7, 8.5], "bonds_at_the_saddle": "Si–H 2.20 Å", "log10_prefactor": 13.7}, {"step": "2 H* → H2*", "times": "4", "rev-vdW-DF2": [0.13, 0.34, 10.7, 11.4, 11.8], "r²SCAN+rVV10": [0.29, 0.49, 9.2, 10.1, 10.7], "optB88-vdW": [0.09, 0.34, 10.7, 11.4, 11.8], "RPBE": [0.07, 0.31, 11.1, 11.7, 12.1], "bonds_at_the_saddle": "H–H 1.38 Å", "log10_prefactor": 14.4}, {"step": "H2* → H2(g)", "times": "4", "rev-vdW-DF2": [0.39, 0.39, 11.3, 11.8, 12.2], "r²SCAN+rVV10": [0.52, 0.52, 9.9, 10.7, 11.2], "optB88-vdW": [0.36, 0.36, 11.6, 12.1, 12.4], "RPBE": [0.22, 0.22, 13.0, 13.1, 13.1], "log10_prefactor": 15.3}]}]}, "competing_reactions": {"fastest_steps_of_each_reactant_and_ligand": {"Co(CO)3(NO)*": [{"step": "Co(CO)3(NO)* → Co(CO)3* + NO*", "values": "as above"}, {"step": "Co(CO)3(NO)* → Co(CO)2(NO)* + CO*", "rev-vdW-DF2": [-0.66, 7.1, 8.2, 8.9], "r²SCAN+rVV10": [-0.7, 0.54, 7.4, 8.4, 9.1], "optB88-vdW": [-0.73, 0.55, 7.3, 8.3, 9.0], "RPBE": [-0.7, 0.67, 6.0, 7.3, 8.2], "bonds_at_the_saddle": "Co–C 2.63 Å", "log10_prefactor": 13.1}, {"step": "Co(CO)3(NO)* → Co(CO)3(NO)(g)", "rev-vdW-DF2": [2.38, 2.38, -6.1, -1.7, 1.3], "r²SCAN+rVV10": [2.78, 2.78, -10.4, -5.3, -1.7], "optB88-vdW": [2.38, 2.38, -6.0, -1.7, 1.3], "RPBE": [0.88, 0.88, 9.9, 11.5, 12.5], "log10_prefactor": 19.2}], "CO*": [{"step": "CO* → CO(g)", "values": "as above"}, {"step": "CO* → C* + O*", "rev-vdW-DF2": [-0.12, 2.06, -9.5, -5.8, -3.2], "r²SCAN+rVV10": [-0.36, 2.14, -10.3, -6.5, -3.8], "optB88-vdW": [-0.15, 2.07, -9.5, -5.8, -3.2], "RPBE": [0.16, 2.39, -13.0, -8.6, -5.6], "bonds_at_the_saddle": "C–O 1.78 Å", "log10_prefactor": 12.4}], "NO*": [{"step": "NO* → N* + O*", "rev-vdW-DF2": [-2.87, 0.26, 9.7, 10.0, 10.3], "r²SCAN+rVV10": [-3.23, 0.23, 10.0, 10.3, 10.6], "optB88-vdW": [-3.03, 0.07, 11.6, 11.7, 11.7], "RPBE": [-2.36, 0.64, 5.6, 6.7, 7.5], "bonds_at_the_saddle": "N–O 1.80 Å", "log10_prefactor": 12.3}, {"step": "NO* → NO(g)", "values": "as above"}]}, "the_precursor_alone": {"about": "One dose and purge of the precursor on the clean face at 400 °C, in rev-vdW-DF2's simulation.", "gases_given_off_less_taken_up_per_nm2": {"CO(g)": 22, "Co(CO)3(NO)(g)": -7.4, "N2(g)": 0.1}, "left_on_each_nm2": {"O*": 7.4, "N*": 7.2, "Co*": 4.5, "Si*": 2.0}, "one_of_its_routes": "Co(CO)3(NO)(g) → Co* + 3 CO(g) + N* + O*", "steps": [{"step": "Co(CO)3(NO)(g) → Co(CO)3(NO)*", "values": "as above"}, {"step": "Co(CO)3(NO)* → Co(CO)3* + NO*", "values": "as above"}, {"step": "Co(CO)3* → Co(CO)2* + CO*", "values": "as above"}, {"step": "Co(CO)2* → Co(CO)* + CO*", "values": "as above"}, {"step": "Co(CO)* → Co* + CO*", "values": "as above"}, {"step": "NO* → N* + O*", "values": "as above"}, {"step": "CO* → CO(g)", "times": "3", "values": "as above"}]}, "by_thermodynamics": {"about": "Each reactant's most favourable overall reaction by itself or with the film, whatever its rate, among the calculated solids and this network's gases, by rev-vdW-DF2's free energy at 300 °C.", "Co(CO)3(NO)": {"reaction": "27/4 CoSi2(s) + Co(CO)3(NO)(g) → 1/4 Si3N4(s) + 31/4 CoSi(s) + 2 SiO2(s) + 3 SiC(s)", "electronic energy, and free energy at 200, 300 and 400 °C with each gas at 1 bar, in eV": {"rev-vdW-DF2": [-16.1, -14.15, -13.77, -13.37], "r²SCAN+rVV10": [-17.57, -15.63, -15.24, -14.85], "optB88-vdW": [-16.54, -14.6, -14.22, -13.82], "RPBE": [-12.98, -11.04, -10.65, -10.26]}, "agreement": "The functionals agree on the sign at 300 °C, where they differ by up to 4.59 eV, or 34% of its mean size."}, "SiH4": {"reaction": "SiH4(g) → Si(s) + 2 H2(g)", "electronic energy, and free energy at 200, 300 and 400 °C with each gas at 1 bar, in eV": {"rev-vdW-DF2": [-0.24, -0.74, -0.84, -0.94], "r²SCAN+rVV10": [-0.18, -0.69, -0.78, -0.88], "optB88-vdW": [-0.2, -0.7, -0.8, -0.9], "RPBE": [0.0, -0.51, -0.6, -0.7]}, "agreement": "The functionals agree on the sign at 300 °C, where they differ by up to 0.24 eV, or 32% of its mean size."}}, "decomposition_in_the_gas": {"method": "Single points in Gaussian bases in our DFT code, on PBE0-D3(BJ) structures, for the single steps that a search with the learned potential OrbMol-v2 found likeliest. Saddles have transition-state theory's rates, and bonds that break without one a ceiling, from rejoining at every collision. The rates are for 10 Pa of the vapour in 100 Pa of N2, and are forward ones alone, so less is lost where the products rejoin. Surfaces, chains and routes of several steps aren't counted, and can be far faster. Against 5 measured rates of silanes' and aluminium alkyls' eliminations at high pressure, the rates were off by a mean factor of 18.1 in ωB97M-V, 19.8 in PBE0-D3(BJ) and 86.0 in r²SCAN-D4. As free-energy barriers, in ωB97M-V, 8 differences between them of over 0.2 eV (0.68 on average) were 29% off, and 100% had the right sign. So ωB97M-V missed our pass mark (tenfold, with differences under 50% off and 85% right in sign). No transition metal's rate was checked, nor the slowing at low pressure. These rates aren't in the simulation.", "Co(CO)3(NO)": {"fastest_at_400_°C": "Co(CO)3(NO) → Co(CO)2(NO) + CO", "doubts": ["Some of these results are doubtful; see the notes after them."], "log10 of a ceiling on the calculated channels' forward rate per second at 200, 300 and 400 °C": {"ωB97M-V": [3.1, 4.5, 5.4], "PBE0-D3(BJ)": [1.3, 3.2, 4.4], "r²SCAN-D4": [-2.5, 0.6, 2.5], "ωB97M(2)": [-10.8, -5.6, -2.1]}, "notes_on_the_results": {"doubts": ["The energy of Co(CO)3(NO) → Co(CO)2(NO) + CO by ωB97M(2) lies 78 kJ/mol outside the other functionals' 125 to 198 (all electronic). Either side may be wrong.", "CCSD(T)'s energy of Co(CO)3(NO) → Co(CO)2(NO) + CO isn't given, as its restricted orbitals can't hold opposed spins."]}}, "SiH4": {"fastest_at_400_°C": "SiH4 → SiH2 + H2", "doubts": ["This molecule is one of the check's. At 837 °C and high pressure, ωB97M-V's rate for single molecules is 7.4 times too slow."], "log10 of the calculated channels' forward rate per second at 200, 300 and 400 °C": {"ωB97M-V": [-13.9, -9.4, -6.3], "PBE0-D3(BJ)": [-14.8, -10.2, -6.9], "r²SCAN-D4": [-15.2, -10.5, -7.2], "ωB97M(2)": [-14.9, -10.2, -7.0], "CCSD(T)": [-14.4, -9.8, -6.7]}}}}, "simulated_growth": {"about": "Simulated every 25 °C. Growth is the metal's atoms a nm² in the last cycle, and counts from 0.15. It's unlimited, as in chemical vapour deposition, if it's over 30 or if a dose of the precursor by itself still deposits over a quarter as much after 200 to 1,900 s of it, on the shared steps, which lack any traps or routes that this cycle's add. That deposit may then still be changing, by tenfold or more. What one reactant deposits otherwise is named at about that share, and etching is a net loss of the metal. Such rates assume an endless supply of gas. Self-limited growth needn't be saturated, since the cycle may clear the residues that stop a reactant by itself. A window is where growth is self-limited, the metal's share of the deposit is within 9 at.% of the film's, the precursor doesn't go on depositing with its residues, and no foreign solid is named. One is named only if it's favoured at the end of every dose (in unlimited growth, of the precursor's), among the elements and the incomplete set of compounds, nearly all binary, that were calculated. The face also has to hold over one atom a nm² of each of its foreign elements, even if only in whole ligands, so a solid may be favoured within a window too. Of several, the one that gains most for each of its atoms is named, though another may be more stable. All four functionals put every checked deposition from a halide, a carbonyl or RuO4 too far uphill, by about half of its enthalpy's mean size, so a lack of growth, or etching, may be false even where they agree.", "doubt": "The precursor's carbon has no sink in the model's main runs, so any that stays shuts the face, and limits the growth by assumption. A lack of deposition by the precursor alone, or a window's upper end, is therefore no sign that it's stable. In the other limit, if its carbon can also become graphite with no barrier, which may be too easy, the precursor alone still stops up to 650 °C in rev-vdW-DF2. Other residues, or fragments that don't reach bare C, can still shut the face, so that is no sign of stability either. Near or below the simulated amounts of N* and O*, DFT's layers rebuild the face or react, so their saturation is unsure, and a real face may go on reacting.", "rev-vdW-DF2": {"outcomes": {"50 to 400 °C": "no growth of CoSi2, with solid Si3N4 favoured", "425 to 650 °C": "no growth of CoSi2, with solid SiO2 favoured"}, "°C": [100, 150, 200, 250, 300, 350, 400], "Co in a cycle": [0, 0, 0, 0, 0, 0.02, 0.013], "Si in a cycle": [0.0094, 0, 0, 0, 0, 0.039, 0.027], "Co from the precursor alone, with no sink for its carbon": [0, 0, 0, 0, 0, 0.0084, 0.02], "Co from the precursor alone, if its residues can form solids, and its carbon graphite, with no barrier": [0, 0, 0, 0, 0, 0.0084, 0.02], "still_changing_in_the_last_cycle": "100 and 350 to 450 °C", "earlier_cycles_that_did_grow_where_the_last_doesn't,_if_ten_or_more": {"400 °C": 20}, "C left in broken ligands by its first dose": [0, 0, 0, 0, 0, 0, 0], "at_400_°C_where_the_cycles_give_no_growth": {"left_on_each_nm2": {"O*": 16, "Si*": 15, "N*": 1.2}, "most_limiting_step": "The face is still slowly filling with O, of which the doses remove less than they bring."}}, "r²SCAN+rVV10": {"outcomes": {"50 to 525 °C": "no growth of CoSi2, with solid Si3N4 favoured", "550 to 650 °C": "no growth of CoSi2, with solid SiO2 favoured"}, "°C": [100, 150, 200, 250, 300, 350, 400], "Co in a cycle": [0, 0, 0, 0, 0, 0, 0], "Si in a cycle": [0, 0, 0, 0, 0, 0, 0.0068], "Co from the precursor alone, with no sink for its carbon": [0, 0, 0, 0, 0, 0, 0], "Co from the precursor alone, if its residues can form solids, and its carbon graphite, with no barrier": [0, 0, 0, 0, 0, 0, 0], "still_changing_in_the_last_cycle": "75 and 475 to 600 °C", "C left in broken ligands by its first dose": [0, 0, 0, 0, 0, 0, 0], "at_400_°C_where_the_cycles_give_no_growth": {"left_on_each_nm2": {"Si*": 15, "O*": 8.6, "N*": 7.9}, "most_limiting_step": "The face is still slowly filling with O, of which the doses remove less than they bring."}}, "optB88-vdW": {"outcomes": {"50 to 425 °C": "no growth of CoSi2, with solid Si3N4 favoured", "450 to 650 °C": "no growth of CoSi2, with solid SiO2 favoured"}, "°C": [100, 150, 200, 250, 300, 350, 400], "Co in a cycle": [0, 0, 0, 0, 0, 0.0089, 0.024], "Si in a cycle": [0, 0, 0, 0, 0, 0.018, 0.047], "Co from the precursor alone, with no sink for its carbon": [0, 0, 0, 0, 0, 0, 0.027], "Co from the precursor alone, if its residues can form solids, and its carbon graphite, with no barrier": [0, 0, 0, 0, 0, 0, 0.027], "still_changing_in_the_last_cycle": "375 to 475 °C", "C left in broken ligands by its first dose": [0, 0, 0, 0, 0, 0, 0], "at_400_°C_where_the_cycles_give_no_growth": {"left_on_each_nm2": {"Si*": 15, "O*": 14, "N*": 2.9}, "most_limiting_step": "The face is still slowly filling with O, of which the doses remove less than they bring."}}, "RPBE": {"outcomes": {"50 to 375 °C": "no growth of CoSi2, with solid Si3N4 favoured", "400 to 650 °C": "no growth of CoSi2, with solid SiO2 favoured"}, "°C": [100, 150, 200, 250, 300, 350, 400], "Co in a cycle": [0, 0, 0, 0, 0.018, 0.098, 0.11], "Si in a cycle": [0.0084, 0, 0, 0, 0.037, 0.2, 0.22], "Co from the precursor alone, with no sink for its carbon": [0, 0, 0, 0, 0, 0.048, 0.03], "Co from the precursor alone, if its residues can form solids, and its carbon graphite, with no barrier": [0, 0, 0, 0, 0, 0.048, 0.03], "still_changing_in_the_last_cycle": "100 to 125 and 375 to 650 °C", "earlier_cycles_that_did_grow_where_the_last_doesn't,_if_ten_or_more": {"375 °C": 14, "400 °C": 38}, "C left in broken ligands by its first dose": [0, 0, 0, 0, 0, 0, 0], "at_400_°C_where_the_cycles_give_no_growth": {"left_on_each_nm2": {"Si*": 15, "O*": 9.3, "N*": 0.9}, "most_limiting_step": "Co(CO)3(NO)* → Co(CO)3* + NO*, in the dose and purge of Co(CO)3(NO). Its barrier on the bare face is 0.00 eV. Made ten times faster both ways, it raises the growth a few cycles later from 0.11 to 0.18, the most of 15 tried that pile up no residue. Over the last 20 of 200 more cycles the mean growth is 0.041 with that haste, and 0.026 without."}}, "rev-vdW-DF2, if every adsorbate crowds every other": {"50 to 375 °C": "no growth of CoSi2, with solid Si3N4 favoured", "400 to 650 °C": "no growth of CoSi2, with solid SiO2 favoured"}}, "one_simulated_cycle": {"about": "Cycle 100 of rev-vdW-DF2's simulation at 400 °C, on each nm². Only the largest amounts are given.", "doses": [{"dose": "Co(CO)3(NO)", "gases_given_off_less_taken_up": {"CO(g)": 0.04, "Co(CO)3(NO)(g)": -0.013}, "left_after_its_purge": {"O*": 16, "Si*": 15, "N*": 1.2}, "change_in_solids": {}}, {"dose": "SiH4", "gases_given_off_less_taken_up": {"H2(g)": 0.054, "SiH4(g)": -0.027, "N2(g)": 0.0076}, "left_after_its_purge": {"O*": 16, "Si*": 15, "N*": 1.2}, "change_in_solids": {}}], "atoms_still_piling_up_in_each_cycle": {"O": 0.013}}, "simulated_window_up_to_400_°C": {"rev-vdW-DF2": "none", "r²SCAN+rVV10": "none", "optB88-vdW": "none", "RPBE": "none", "agreement": "No functional has one.", "rev-vdW-DF2, if every adsorbate crowds every other": "none"}}